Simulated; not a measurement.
{"formula": "YRh2Zn4", "space_group": "P4_2/mnm", "property": "plasma frequency and Fermi velocity", "method": {"name": "r²SCAN", "program": "The DFT code and BoltzTraP2 26.3.1", "known_error": "In our tests on 28 metals, its plasma frequencies missed the measured ones by 13% in the median and were mostly too high, most of all in the magnets Fe and FeSn, at 1.7 and 2.6 times the measured."}, "notes": ["BoltzTraP2 interpolated the bands from 240 irreducible k-points. The sums over the Fermi surface are at 300 K, without spin–orbit coupling. The plasma frequency is Drude's, unscreened. All electrons are taken to have one mean free path λ, which isn't calculated. Correlations that make electrons heavier are left out."], "structure": {"cell": {"a": 7.435, "c": 4.103}, "sites": [["Y", "2a", 0, 0, 0], ["Rh", "4f", 0.2852, 0.2852, 0], ["Zn", "8i", 0.145, 0.5978, 0]], "relaxed_in": "r²SCAN", "starting_structure": "a calculated one from the Alexandria database"}, "values": {"plasma_frequency_eV": 4.98, "rms_fermi_velocity_1e5_m_per_s": 5.93, "resistivity_times_mean_free_path_1e-16_ohm_m2": 13.2, "lowest_plasma_frequency_eV": 4.39, "highest_plasma_frequency_eV": 5.97, "resistivity_times_mean_free_path_along_best_axis_1e-16_ohm_m2": 8.62, "resistivity_times_mean_free_path_along_worst_axis_1e-16_ohm_m2": 18.0}, "ground_state": {"method": "r²SCAN", "program": "dft", "energy_above_hull_meV_per_atom": 38, "magnetic_order": "none"}, "notes_on_the_results": {"notes": ["The plasma frequency is 4.39 eV in the ab plane and 5.97 along c, with a root mean square of 4.98. On their own k-mesh, these sums have 0.44 states per eV and atom at the Fermi level.", "The resistivity times λ is 18.0 × 10⁻¹⁶ Ω m² in the ab plane and 8.62 along c, with a harmonic mean of 13.2."]}, "run_times": {"this_property": ["r²SCAN single point with band energies, 5 runs (14 atoms, 192 k-points): from 10 s (bands at 48 k-points) to 23 s (bands at 320 k-points) on 16 vCPUs (AMD EPYC), summing to 82 s.", "BoltzTraP2, band interpolation and Boltzmann transport, 3 runs (14 atoms, 9 bands): from 9 s (48 irreducible k-points) to 11 s (105 irreducible k-points) on 4 vCPUs (Intel Xeon), summing to 29 s.", "Together these used 24 vCPU-minutes."]}}